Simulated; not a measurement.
{"formula": "Rb2B12H12", "space_group": "Fm-3", "property": "Bader charges", "method": {"name": "r²SCAN, with Bader's analysis of the density", "program": "our DFT code", "known_error": "In our tests on over 100 crystals, our DFT code's and VASP's mean charges of an element differed by 0.01 e in the median, and by about 0.3 e at most, in perchlorates, where our DFT code's match a calculation with all the electrons."}, "notes": ["A Bader charge is not an oxidation state: in a salt it's usually smaller, and in an alloy it also counts how the atoms share the space.", "Our own script averages the atoms' charges, and gives any maximum of the density on a bond between two like atoms of a non-metal or metalloid to those atoms.", "The remaining notes are on the crystal's structure and ground state.", "The gap in r²SCAN is typically 20 to 30% too narrow, by our tests."], "values": {"mean_charges_e": {"Rb": 0.89, "B": 0.5, "H": -0.65}, "mean_basin_volumes_Å3": {"Rb": 27.7, "B": 6.7, "H": 11.5}}, "structure": {"cell": {"a": 10.843}, "sites": [["Rb", "8c", 0.25, 0.25, 0.25], ["B", "48h", 0, 0.0816, 0.1326], ["H", "48h", 0, 0.1384, 0.2273]], "relaxed_in": "r²SCAN", "starting_structure": "a measured one from the Crystallography Open Database"}, "ground_state": {"method": "r²SCAN", "program": "our DFT code", "energy_above_hull_meV_per_atom": 0, "magnetic_order": "none"}, "notes_on_the_results": {"notes": ["The basins leave out 14% of the cell, where the density is under 0.001 electrons per bohr³."]}, "run_times": {"this_property": ["Our DFT code, r²SCAN single point with Bader charges (26 atoms, 5×5×5 k-mesh): 18 s on 4 vCPUs (Intel Xeon)."]}}